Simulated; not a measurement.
{"defect": "Mg in place of Hf", "place": "0.2 Å into the amorphous SiO₂ from interface 2, amorphous HfO₂ over amorphous SiO₂", "stack": "amorphous HfO₂ on amorphous SiO₂", "series": ["an impurity on one Hf site of amorphous HfO₂ (at atom Hf21) in a stack of amorphous HfO₂ on amorphous SiO₂, by its element"], "model": "The clean cell has 225 atoms and is 11.0 × 11.0 Å in the plane. It repeats 12 Å of amorphous HfO₂ and 12 Å of amorphous SiO₂, with no vacuum. The periodic stack has 12 Å of amorphous HfO₂ and 12 Å of amorphous SiO₂, with two abrupt interfaces and no hydrogen. Both glasses were melted and quenched together, with walls to keep their cations from mixing, on the learned potential NEP89, and then annealed on the learned potential PET-MAD, while a restraint kept the layers from polarising along the normal. This one was chosen from 12 that r²SCAN relaxed, by their energies, gaps, built-in fields and odd coordinations. r²SCAN aged it by keeping whichever of 441 local disturbances lowered it, and relaxed its atoms and its period at a fixed area. It is one model of many possible local structures.", "method": "Plane-wave PAW DFT in our DFT code, with waves that fade out about a cutoff of 510 eV and end at 561, the one k-point (¼, ¼, ¼) and 0.01 eV of Gaussian smearing. The meta-GGA r²SCAN and the screened hybrid HSE06 each relaxed all the atoms, at a fixed lattice. The learned potential PET-MAD, which knows no charge, relaxed 42 starts near this site and proposed 13 forms. Rough neutral single points, and then the relaxed states' orbitals, suggested which charges could be stable with the Fermi level between about -0.5 and 7.0 eV on HSE06's scale below. No charge past ±4 was tried, nor past ±2 in a cell that differs from the clean one only by an O atom or an added H. r²SCAN relaxed the likeliest forms, and some that were built by rule, with the charge +4, +3, +2, 0, −1 or −2. In each charge that it held, it also relaxed any new form among the lowest two that another learned potential found from those forms and 32 or more distortions. That search had two rounds, whose starts and forms are counted together, repeats included. The second had more and other distortions, and handed up to twice as many forms to r²SCAN. HSE06 relaxed the lowest of them and further starts, with the charge 0, −1 or −2. Each charge's lowest state was then solved again, in every functional, with a free spin and a search for lower electronic states. A charge counts only if it stays at the defect. Its periodic images are removed by this study's own solution of Komsa and Pasquarello's model, with a Gaussian charge and a fitted dipole between layers of calculated permittivity, lined up at the far atoms. As a check, HSE06 relaxed each state again in a cell of twice the area, without that search. A layer's band edges are calculated apart, in the same functional on a k-mesh, and lined up by the potential at its inner atoms. They are the bulk material's, and lack a thin layer's confinement, though a monolayer's are those of the lone sheet. A crystal's have r²SCAN's shift from spin–orbit coupling, which nothing else has, and a glass's lie in the tails of its bands. No energy has vibrations or temperature.", "known_errors": "Against 10 measured levels of dangling bonds at Si and SiC under SiO₂, HSE06 was 0.58 eV off on average (28% of the gap). That failed our check, as it did no better between like cases than predicting no change. On Si its +1/0 levels were on average 0.31 eV too low (28%), and its 0/−1 levels 0.13 eV too high (12%). On SiC those of a C adatom over a second-layer C, which may not be the measured centre, were 2.01 eV too high (62%). Against 46 measured levels of main-group defects in bulk crystals, placed in the middle of such stacks' channels, HSE06 gave a value for 43, and was 0.13 eV off on average (7% of the gap). That missed our marks, but beat predicting no change between like cases. Against 24 measured levels of transition metals placed likewise, HSE06 was 0.18 eV off on average (13% of the gap). That passed our check. Against 9 measured levels in insulators, which are less surely assigned, HSE06 gave a value for 7, and was 0.54 eV off on average (8% of the insulator's calculated gap), mostly too low. That missed our marks, but beat predicting no change between like cases. Against 36 measured valence offsets at insulators, HSE06 was 0.73 eV off on average (36% of their size), mostly too low. That missed our marks, but beat predicting no change between like cases. HSE06's isotropic hyperfine couplings were a median of 22% from 9 measured ones. That missed our marks, but beat predicting no change between like cases. This stack's HSE06 barrier for holes from amorphous HfO₂ into amorphous SiO₂, as a mean over its interfaces, is 0.37 eV (36%) under the median of 2 laboratories' measurements. A 4×4 k-mesh moved r²SCAN's formation energies of seven defects by up to 0.03 eV (about 1%) in a stack on Si that is 12 Å wide, and a Si vacancy's by 0.18 eV (about 5%) in one of 11 Å. The search for forms had one round unless the method says two, and it can miss a lower one, above all in a glass. After one round, a harder search put some charge over 0.1 eV lower in r²SCAN in 18 of 70 random defects, by 0.55 eV on average (19% of those formation energies) and up to 1.3. After two, a third round did so in 8 of 50 others, by 0.47 eV on average (23% of those formation energies) and up to 1.0. A state with fewer than two unpaired electrons had our DFT code's light search for lower electronic states, and its standard one lowered none of 180 such states. In 139 defects, VASP's r²SCAN levels on the same structures differed by 0.02 eV on average (0.8% of the first layer's HSE06 gap).", "notes": ["In HSE06 these atoms have left their sites in the clean stack, by up to 1.6 Å: in charge 0, O187. The energies and levels of such a charge include that rearrangement.", "In HSE06's charge 0 the stack's own anions have bonded to each other (O187–O203), which takes two holes. A level that makes such a bond may be the stack's own, and the search reaches it beside only some defects.", "In HSE06's charge 0 and −2 the atoms that have moved or rebonded reach nearly or right across the cell, so that form may need its own periodic images. ", "The defect may have further levels in its own layer's wider gap, since a charge whose orbital lies in the bands of amorphous HfO₂ can't be kept on it here."], "conventions": "Edges, levels and orbitals count from each functional's own valence edge of amorphous HfO₂, where that layer comes nearest to the defect. A formation energy has the Fermi level there, and exchanges atoms with hcp Mg and hcp Hf. A solid element has its r²SCAN structure, a dense k-mesh, and no spin unless it's Cr, Mn, Fe, Co or Ni. A hybrid's energy for a metal is a doubtful zero, as the program often warned there of an unstable state, and its search lowered Co and Ni by 0.1 to 0.3 eV an atom. Atoms keep their numbers in the clean stack. The near atoms' places count from the defect's centre, with z across the layers. Each is at its periodic image nearest that, so a bond may cross the cell's edge. An IAO charge is an atom's charge in our DFT code's intrinsic atomic orbitals. A distortion includes any shift of whole layers against each other, which so small a cell can exaggerate.", "the_site_in_the_clean_stack_in_HSE06": {"atoms": [{"atom": "Hf21", "bonds_angstrom": ["O 2.034", "O 2.037", "O 2.109", "O 2.109", "O 2.209", "O 2.269", "O 2.329"], "iao_charge": 1.64}]}, "band_edges_eV": {"HSE06": {"amorphous HfO₂": {"valence": 0.0, "conduction": 5.55}, "amorphous SiO₂": {"valence": -0.47, "conduction": 7.01}}, "HISS": {"amorphous HfO₂": {"valence": 0.0, "conduction": 6.36}, "amorphous SiO₂": {"valence": -0.58, "conduction": 7.96}}, "TASK": {"amorphous HfO₂": {"valence": 0.0, "conduction": 5.32}, "amorphous SiO₂": {"valence": -0.48, "conduction": 8.01}}, "r²SCAN": {"amorphous HfO₂": {"valence": 0.0, "conduction": 4.44}, "amorphous SiO₂": {"valence": -0.39, "conduction": 5.97}}}, "lowest held charges as the Fermi level rises through the gap of amorphous HfO₂": {"HSE06": ["0", "−2"], "HISS": ["0", "−2"], "TASK": ["0", "−2"], "r²SCAN": ["0", "−2"]}, "charge_transition_levels": [{"charges": "0/−1", "eV": {"HSE06": 2.05, "HISS": 2.64, "TASK": 0.87, "r²SCAN": 0.86}, "against amorphous HfO₂": {"in the gap": ["HSE06", "HISS", "TASK", "r²SCAN"]}, "in_HSE06": {"both_charges_can_be_the_lowest": false, "mass_weighted_distortion_angstrom_root_u": 21.0, "note": "The two charges differ in their bonds, so the distortion and any relaxation energy include that rebonding, which may have a barrier.", "from the edges of amorphous HfO₂, eV": {"over_valence": 2.05, "under_conduction": 3.5}, "from the edges of amorphous SiO₂, eV": {"over_valence": 2.52, "under_conduction": 4.95}}}, {"charges": "0/−2", "eV": {"HSE06": 1.45, "HISS": 1.95, "TASK": 0.6, "r²SCAN": 0.56}, "against amorphous HfO₂": {"in the gap": ["HSE06", "HISS", "TASK", "r²SCAN"]}, "in_HSE06": {"both_charges_can_be_the_lowest": true, "mass_weighted_distortion_angstrom_root_u": 21.5, "note": "The two charges differ in their bonds, so the distortion and any relaxation energy include that rebonding, which may have a barrier.", "from the edges of amorphous HfO₂, eV": {"over_valence": 1.45, "under_conduction": 4.11}, "from the edges of amorphous SiO₂, eV": {"over_valence": 1.91, "under_conduction": 5.56}}}, {"charges": "−1/−2", "eV": {"HSE06": 0.84, "HISS": 1.25, "TASK": 0.33, "r²SCAN": 0.25}, "against amorphous HfO₂": {"in the gap": ["HSE06", "HISS", "TASK", "r²SCAN"]}, "in_HSE06": {"both_charges_can_be_the_lowest": false, "mass_weighted_distortion_angstrom_root_u": 15.5, "note": "The two charges differ in their bonds, so the distortion and any relaxation energy include that rebonding, which may have a barrier.", "note_on_the_distortion": "Its largest move is O55's, about 5 Å from the defect, and may be a rearrangement of the stack's own. The atoms within 5 Å of the defect give 10.5 Å√u.", "from the edges of amorphous HfO₂, eV": {"over_valence": 0.84, "under_conduction": 4.71}, "from the edges of amorphous SiO₂, eV": {"over_valence": 1.31, "under_conduction": 6.16}, "at the fixed atoms of charge −1": {"vertical_level_eV": 2.78, "relaxation_energy_eV": 1.93}}}], "U = E(q+1) + E(q−1) − 2E(q), in eV, by q": {"−1": {"HSE06": -1.21, "HISS": -1.39, "TASK": -0.54, "r²SCAN": -0.6}}, "charge_states": [{"charge": "0", "formation_energy_eV": {"HSE06": 5.92, "HISS": 6.22, "r²SCAN": 6.11}, "in_HSE06": {"net_spin_moment_mu_B": 0, "atoms": [{"atom": "Mg226", "bonds_angstrom": {"O170": 1.962, "O85": 2.021, "O115": 2.047, "O62": 2.144, "O208": 2.319}, "iao_charge": 1.67}, {"atom": "Hf5", "bonds_angstrom": {"O218": 2.031, "O214": 2.068, "O212": 2.162, "O213": 2.208, "O63": 2.221, "O170": 2.291, "O54": 2.296}, "iao_charge": 1.62, "iao_charge_in_the_clean_stack": 1.62}, {"atom": "O183", "bonds_angstrom": {"Hf28": 2.029, "Hf26": 2.082, "Hf13": 2.245}, "bond_angles_degrees": [97.8, 108.1, 145.4], "iao_charge": -0.76, "iao_charge_in_the_clean_stack": -0.75}, {"atom": "Hf15", "bonds_angstrom": {"O103": 2.015, "O102": 2.017, "O73": 2.02, "O63": 2.144, "O55": 2.145, "O115": 2.279}, "iao_charge": 1.56, "iao_charge_in_the_clean_stack": 1.54}, {"atom": "O187", "bonds_angstrom": {"O203": 1.433, "Hf32": 2.112, "Hf31": 2.151}, "bond_angles_degrees": [68.9, 122.6, 141.1], "iao_charge": -0.4, "iao_charge_in_the_clean_stack": -0.74}, {"atom": "Hf28", "bonds_angstrom": {"O75": 2.012, "O216": 2.028, "O183": 2.029, "O92": 2.041, "O115": 2.107, "O89": 2.271}, "iao_charge": 1.53, "iao_charge_in_the_clean_stack": 1.59}, {"atom": "O212", "bonds_angstrom": {"Hf4": 2.017, "Hf13": 2.022, "Hf5": 2.162}, "bond_angles_degrees": [95.4, 105.7, 141.5], "iao_charge": -0.75, "iao_charge_in_the_clean_stack": -0.78}, {"atom": "Hf31", "bonds_angstrom": {"O105": 2.039, "O89": 2.093, "O115": 2.103, "O223": 2.145, "O187": 2.151, "O85": 2.222, "O103": 2.262}, "iao_charge": 1.55, "iao_charge_in_the_clean_stack": 1.58}], "new_bonds_angstrom": {"Hf13–O183": 2.25, "Hf15–O115": 2.28, "Hf22–O102": 2.12, "Hf26–O54": 2.75, "Hf32–O202": 2.41, "Hf37–O186": 2.44, "O62–Mg226": 2.14, "O85–Mg226": 2.02, "O115–Mg226": 2.05, "O170–Mg226": 1.96, "O187–O203": 1.43, "O208–Mg226": 2.32}, "broken_bonds_angstrom": {"Hf5–O183": 3.07, "Hf15–O187": 3.63, "Hf28–O212": 3.29, "Hf31–O203": 3.16}, "largest_move_of_a_host_atom_angstrom": {"within 5 Å": 1.63, "beyond": 0.88}, "included_correction_for_periodic_images_eV": 0.0, "near_atoms_angstrom": {"Mg226": [0.0, 0.0, 0.0], "O170": [1.87, -0.58, 0.12], "O85": [-0.33, 1.99, 0.02], "O115": [-1.0, 0.26, 1.77], "O62": [-1.58, -0.52, -1.36], "O208": [-0.22, -2.29, -0.31], "Si150": [-1.77, -2.07, -0.7], "O102": [-0.13, -2.08, 2.32], "Si138": [2.67, -1.15, -1.19], "Si132": [-2.83, 0.58, -1.53], "Hf31": [-1.07, 2.34, 2.08], "O216": [-2.67, -1.92, 0.59], "Si146": [-1.35, 2.99, -0.76], "Hf28": [-3.04, -0.25, 1.66], "O118": [-2.24, 2.08, -1.76], "O63": [2.07, 0.0, 2.92], "O187": [1.05, 2.66, 2.16], "O75": [-3.56, 0.56, -0.1], "Hf15": [0.1, -0.53, 3.6], "Hf5": [3.56, -1.0, 1.61], "O223": [-2.14, 3.51, 0.64], "O214": [2.73, -2.88, 1.4], "O103": [-0.58, 1.31, 4.04], "O213": [4.04, -1.61, -0.45], "O89": [-2.92, 1.7, 2.83], "O54": [4.12, 1.21, 1.36], "O92": [-2.91, -1.72, 3.07], "Hf32": [2.78, 2.02, 3.19], "O203": [1.64, 3.74, 2.89], "O55": [-0.74, -2.08, 4.81], "O105": [-1.5, 3.74, 3.5], "O183": [-4.76, -0.01, 2.72], "O73": [1.14, -0.63, 5.33], "O218": [4.06, -1.44, 3.53], "Hf4": [4.65, -3.56, 0.27], "O212": [5.34, -2.23, 1.62], "Hf26": [-4.97, 2.01, 3.17], "Hf13": [-4.93, -2.11, 3.5]}}, "higher_forms_without_the_electronic_search": {"HSE06": [{"eV_higher": 0.26, "net_spin_moment_mu_B": 0, "new_bonds_angstrom": {"Hf13–O183": 2.23, "Hf22–O102": 2.14, "Hf28–O187": 2.11, "Hf37–O186": 2.37, "O62–Mg226": 2.18, "O85–O115": 1.46, "O115–Si146": 1.7, "O115–Mg226": 2.07, "O170–Mg226": 1.94, "O187–Mg226": 2.04, "O208–Mg226": 2.18}, "broken_bonds_angstrom": {"Hf5–O183": 3.02, "Hf11–O69": 2.89, "Hf28–O115": 4.11, "Hf28–O212": 3.42, "Hf31–O115": 2.85, "Hf32–O187": 4.13, "O85–Si146": 2.52}}], "r²SCAN": [{"eV_higher": 0.19, "net_spin_moment_mu_B": 0, "new_bonds_angstrom": {"Hf13–O183": 2.26, "Hf28–O187": 2.12, "Hf37–O186": 2.38, "O62–Mg226": 2.19, "O85–O115": 1.49, "O115–Si146": 1.7, "O115–Mg226": 2.07, "O170–Mg226": 1.94, "O187–Mg226": 2.04, "O208–Mg226": 2.18}, "broken_bonds_angstrom": {"Hf5–O183": 3.0, "Hf11–O69": 2.85, "Hf28–O115": 4.12, "Hf28–O212": 3.4, "Hf31–O115": 2.86, "Hf32–O187": 4.13, "O85–Si146": 2.53}}, {"eV_higher": 0.51, "net_spin_moment_mu_B": 0, "new_bonds_angstrom": {"O85–O115": 1.51, "O102–Mg226": 2.11, "O115–Mg226": 1.99, "O170–Mg226": 1.91, "O187–Mg226": 2.07, "O208–Mg226": 2.12}, "broken_bonds_angstrom": {"Hf2–O89": 3.06, "Hf28–O115": 3.01}}, {"eV_higher": 0.61, "net_spin_moment_mu_B": 0, "new_bonds_angstrom": {"O62–Mg226": 2.42, "O75–O115": 1.51, "O85–Mg226": 2.07, "O115–Mg226": 2.24, "O170–Mg226": 1.97, "O187–Mg226": 2.02}}]}}, {"charge": "−1", "formation_energy_eV": {"HSE06": 7.97, "HISS": 8.86, "r²SCAN": 6.96}, "in_HSE06": {"net_spin_moment_mu_B": 1, "atoms": [{"atom": "Mg226", "bonds_angstrom": {"O170": 1.958, "O85": 2.048, "O115": 2.06, "O187": 2.072, "O62": 2.468}, "iao_charge": 1.67}, {"atom": "O115", "bonds_angstrom": {"Mg226": 2.06, "Hf28": 2.118, "Hf31": 2.178}, "bond_angles_degrees": [93.0, 122.4, 144.6], "iao_charge": -0.6, "iao_charge_in_the_clean_stack": -0.74}], "new_bonds_angstrom": {"Hf22–O102": 2.22, "O62–Mg226": 2.47, "O85–Mg226": 2.05, "O115–Mg226": 2.06, "O170–Mg226": 1.96, "O187–Mg226": 2.07}, "largest_move_of_a_host_atom_angstrom": {"within 5 Å": 0.52, "beyond": 0.28}, "hirshfeld_spins": {"O115": 0.66, "O75": 0.22}, "hyperfine_couplings_MHz": [{"atom": "O115", "isotope": "O-17", "isotropic": -46.8, "principal_values": [-270.6, 64.6, 65.5]}, {"atom": "O75", "isotope": "O-17", "isotropic": -23.4, "principal_values": [-103.0, 16.0, 16.9]}, {"atom": "O187", "isotope": "O-17", "isotropic": -8.3, "principal_values": [-23.1, -1.0, -0.9]}, {"atom": "O102", "isotope": "O-17", "isotropic": -4.3, "principal_values": [-11.6, -0.7, -0.6]}], "localised_orbitals": [{"eV": 2.27, "spin": "down", "filling": 0.0, "share_on_the_near_atoms": 0.72, "largest_shares": {"O115": 0.61, "O75": 0.21}}], "included_correction_for_periodic_images_eV": 0.08, "near_atoms_angstrom": {"Mg226": [0.17, 0.25, 0.22], "O170": [1.91, -0.66, 0.18], "O115": [-1.6, 0.47, 1.24], "O62": [-1.52, -0.5, -1.41], "O208": [-0.18, -2.24, -0.28], "O85": [-0.15, 2.27, 0.07], "O187": [0.66, 1.04, 2.07], "Si150": [-1.7, -2.01, -0.68], "O102": [-0.16, -1.79, 2.34], "Si138": [2.75, -1.07, -1.14], "Si132": [-2.7, 0.65, -1.59], "Hf31": [-0.98, 2.35, 2.15], "O216": [-2.69, -1.92, 0.56], "O118": [-2.07, 2.15, -1.71], "Si146": [-1.29, 3.14, -0.67], "Hf28": [-3.51, -0.38, 1.58], "O63": [2.5, -0.07, 3.09]}}, "change of HSE06's formation energy in a cell of twice the area, eV": 0.07}, {"charge": "−2", "formation_energy_eV": {"HSE06": 8.81, "HISS": 10.11, "r²SCAN": 7.22}, "in_HSE06": {"net_spin_moment_mu_B": 0, "atoms": [{"atom": "Mg226", "bonds_angstrom": {"O170": 1.912, "O85": 1.961, "O115": 2.054, "O187": 2.153, "O62": 2.246}, "iao_charge": 1.66}, {"atom": "Hf5", "bonds_angstrom": {"O218": 2.087, "O183": 2.105, "O63": 2.118, "O212": 2.125, "O213": 2.149, "O54": 2.23, "O214": 2.484}, "iao_charge": 1.61, "iao_charge_in_the_clean_stack": 1.62}, {"atom": "O170", "bonds_angstrom": {"Si138": 1.59, "Mg226": 1.912}, "bond_angles_degrees": [131.8], "iao_charge": -1.11, "iao_charge_in_the_clean_stack": -0.86}, {"atom": "Hf15", "bonds_angstrom": {"O102": 1.969, "O103": 2.01, "O73": 2.045, "O187": 2.055, "O63": 2.155, "O115": 2.35}, "iao_charge": 1.5, "iao_charge_in_the_clean_stack": 1.54}, {"atom": "O55", "bonds_angstrom": {"Hf22": 2.021, "Hf18": 2.168, "Hf35": 2.349}, "bond_angles_degrees": [100.0, 122.4, 136.0], "iao_charge": -0.81, "iao_charge_in_the_clean_stack": -0.8}, {"atom": "Hf28", "bonds_angstrom": {"O216": 2.005, "O75": 2.031, "O115": 2.039, "O183": 2.075, "O92": 2.106, "O89": 2.283}, "iao_charge": 1.56, "iao_charge_in_the_clean_stack": 1.59}, {"atom": "O212", "bonds_angstrom": {"Hf13": 2.032, "Hf4": 2.053, "Hf5": 2.125}, "bond_angles_degrees": [96.1, 103.8, 130.2], "iao_charge": -0.76, "iao_charge_in_the_clean_stack": -0.78}, {"atom": "Hf35", "bonds_angstrom": {"O108": 1.976, "O171": 1.983, "O160": 2.068, "O79": 2.123, "O224": 2.229, "O55": 2.349}, "iao_charge": 1.55, "iao_charge_in_the_clean_stack": 1.5}], "new_bonds_angstrom": {"Hf15–O115": 2.35, "Hf22–O102": 2.14, "Hf35–O55": 2.35, "Hf37–O186": 2.49, "O62–Mg226": 2.25, "O85–Mg226": 1.96, "O115–Mg226": 2.05, "O170–Mg226": 1.91, "O187–Mg226": 2.15}, "broken_bonds_angstrom": {"Hf5–O170": 2.88, "Hf15–O55": 3.23, "Hf28–O212": 3.01, "Hf35–O43": 3.19}, "largest_move_of_a_host_atom_angstrom": {"within 5 Å": 0.68, "beyond": 0.87}, "included_correction_for_periodic_images_eV": 0.12, "near_atoms_angstrom": {"Mg226": [0.12, 0.47, 0.1], "O170": [1.7, -0.62, 0.08], "O62": [-1.44, -0.39, -1.27], "O115": [-1.24, 0.45, 1.64], "O85": [-0.21, 2.4, 0.01], "O208": [-0.23, -2.44, -0.3], "O187": [0.93, 1.34, 1.89], "Si150": [-1.7, -1.96, -0.64], "Si138": [2.68, -1.03, -1.1], "O102": [-0.15, -1.91, 2.5], "Si132": [-2.72, 0.67, -1.52], "Hf15": [0.4, -0.15, 3.21], "O216": [-2.61, -1.83, 0.65], "Hf31": [-0.84, 2.49, 2.12], "O118": [-2.16, 2.21, -1.7], "Hf28": [-3.18, -0.18, 1.65], "Si146": [-1.37, 3.24, -0.71], "O75": [-3.58, 0.59, -0.18], "O63": [2.54, 0.01, 2.97], "O214": [2.83, -2.82, 1.41], "O54": [3.85, 1.46, 1.16], "O103": [-0.58, 1.41, 4.01], "O213": [4.07, -1.4, -0.33], "Hf5": [4.08, -0.69, 1.7], "O89": [-3.05, 1.65, 3.0], "O92": [-3.06, -1.66, 3.15], "Hf22": [-1.58, -3.11, 3.55], "O73": [1.13, -0.79, 5.01], "O183": [-5.12, 0.3, 2.16], "Hf4": [4.58, -3.44, 0.34], "O55": [-1.13, -2.13, 5.25], "O218": [4.29, -1.55, 3.59], "O212": [-5.42, -2.19, 1.63], "O108": [-2.99, 0.41, 5.62], "Hf13": [-4.91, -2.46, 3.58], "Hf18": [0.75, -2.42, 6.29], "Hf35": [-2.32, -0.94, 6.89], "O171": [-0.46, -1.15, 7.54], "O160": [-2.87, -2.88, 7.39], "O79": [-2.27, 0.4, 8.54], "O224": [-4.35, -0.58, 7.75]}}, "higher_forms_without_the_electronic_search": {"r²SCAN": [{"eV_higher": 0.2, "net_spin_moment_mu_B": 0, "new_bonds_angstrom": {"O62–Mg226": 2.39, "O85–Mg226": 2.03, "O115–Mg226": 2.02, "O170–Mg226": 1.96, "O187–Mg226": 2.09}}]}}], "to_add_to_HSE06's_formation_energies_eV": {"with Hf from amorphous HfO₂ that is in equilibrium with the element O": -10.39}, "charges_tried_and_not_held": {"r²SCAN": {"+4": "a hole lay in the stack's own filled states, wholly or in part", "+3": "a hole lay in the stack's own filled states, wholly or in part", "+2": "a hole lay in the stack's own filled states, wholly or in part"}}, "agreement_of_the_functionals": {"formation_energies_of_one_sign": "3 of 3"}, "run_times": ["r²SCAN relaxation in our DFT code (225 atoms): 109 s on 16 vCPUs (AMD EPYC).", "search of the defect's forms with the learned potential PET-MAD, 2 runs (225 atoms): 179 to 294 s each on 16 vCPUs (AMD EPYC, Intel Xeon).", "r²SCAN single point with a search for lower states in our DFT code (225 atoms): 203 s on 16 vCPUs (AMD EPYC).", "r²SCAN rough single points on the proposed forms in our DFT code, 4 runs (225 atoms): 171 to 265 s each on 16 vCPUs (AMD EPYC, AMD EPYC 9755, Intel Xeon 6975P-C, Intel Xeon Platinum 8124M).", "r²SCAN relaxation in our DFT code, 25 runs (225 atoms): 12 to 34 s each on one H100.", "relaxations with a learned potential, and not DFT, 4 runs (225 atoms): 8 to 17 s each on one shared H100.", "r²SCAN single point with a search for lower states in our DFT code, 3 runs (225 atoms): 15 s each on one H100.", "HSE06 relaxation in our DFT code (225 atoms): 633 s on 16 vCPUs (AMD EPYC).", "HSE06 single point with a search for lower states in our DFT code (225 atoms): 48 s on one H200.", "HSE06 relaxation in our DFT code, 9 runs (225 to 450 atoms): 21 to 164 s each on one H100.", "HSE06 single point with a search for lower states in our DFT code, 4 runs (225 atoms): 49 to 58 s each on one H100.", "HISS single point with a search for lower states in our DFT code, 3 runs (225 atoms): 65 to 70 s each on one H100.", "HISS single point with a search for lower states in our DFT code (225 atoms): 75 s on one H200.", "TASK single point with a search for lower states in our DFT code, 3 runs (225 atoms): 15 s each on one H100.", "TASK single point with a search for lower states in our DFT code (225 atoms): 191 s on 16 vCPUs (AMD EPYC)."]}